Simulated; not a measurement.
{"formula": "Ti5Si3", "space_group": "P6_3/mcm", "property": "dilute substitutional solute", "of": {"solute": "Ga"}, "method": {"name": "r²SCAN supercell, relaxed in a fixed cell and corrected for its strain", "program": "dft", "known_error": "In pure non-magnetic metals, plain r²SCAN missed 22 measured heats of solution by 0.13 eV on average and up to 0.5, 32 changes of volume by 0.6 Å³ and up to 3.8, with transition metals' the worst, and 18 bindings with a vacancy by 0.07 eV and up to 0.2, and all three heats at saturation were 0.3 to 0.7 eV too high; no compound was checked."}, "notes": ["One atom of Ga took the place of one of Si or Ti in a supercell of 96 atoms that repeats every 10.2 Å, and the atoms were relaxed in the fixed cell. Each of three unlike sites was calculated.", "No site between the atoms was calculated. Each relaxation kept its starting symmetry, so a lower form with less would have been missed. Zero-point motion and the entropy of vibrations are left out.", "An element's sites are numbered in the order in which the structure lists them."], "values": {"replaces": "Si", "heat_of_solution_from_its_element_eV": -1.31, "chemical_potential_of_the_replaced_atom_for_that_heat_from_its_element_eV": -2.13, "heat_of_solution_at_saturation_eV": 0.03, "change_of_volume_Å3_per_solute_atom": 2.6}, "structure": {"cell": {"a": 7.445, "c": 5.112}, "sites": [["Ti", "4d", "1/3", "2/3", 0], ["Ti", "6g", 0.2506, 0, 0.25], ["Si", "6g", 0.6081, 0, 0.25]], "relaxed_in": "r²SCAN", "starting_structure": "a measured one from the Crystallography Open Database"}, "ground_state": {"method": "r²SCAN", "program": "dft", "energy_above_hull_meV_per_atom": 0, "magnetic_order": "none"}, "notes_on_the_results": {"notes": ["Its heat of solution on Si is −1.31 eV, counted from α-Ga (space group Cmce), so dissolving it gives off heat. That is for the growth of the host that favours the solute most, with a chemical potential, counted from the element at 0 K, of −2.13 eV for Si, in equilibrium with solid Ti₂Si (structure by analogy). It would be 1.10 eV on Ti1 and 1.19 eV on Ti2, in the growth that favours each. At saturation the heat on Si is 0.03 eV, with chemical potentials, counted from the elements at 0 K, of −0.61 eV for Ga and −1.39 eV for Si, in equilibrium with solid Ti₅Ga₃ from the Materials Project. The higher that is, the less dissolves.", "Relaxing moves the nearest atoms: 9 Ti by 0.03 Å outwards on average; 2 Si by 0.01 Å inwards on average. By the cell's stress and the host's bulk modulus, each atom of Ga would swell the crystal by 2.6 Å³, or 17% of a mean atom's volume. The Ga has next to no moment."]}, "run_times": {"this_property": ["Choice of a supercell: 2 s on 16 vCPUs (Intel Xeon).", "r²SCAN single point, 8 runs: from 11 s (16 atoms, 900 k-points) to 6.5 min (96 atoms, 3×3×3 k-mesh, spin-polarised) on 16 vCPUs (AMD EPYC), summing to 24 min.", "r²SCAN single point (96 atoms, 150 k-points, spin-polarised): 14 min on 32 vCPUs (Intel Xeon).", "r²SCAN relaxation in a fixed cell, 7 runs (96 atoms, 3×3×3 k-mesh): from 87 s (4 steps) to 8.3 min (spin-polarised, 4 steps) on 16 vCPUs (AMD EPYC), summing to 20 min.", "Together these used 19 vCPU-hours.", "Its runs, timed or not, include those on the perfect crystal, but not any shared ones behind its elements' energies and its competing phases."]}}